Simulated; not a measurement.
{"formula": "RhPdSn4", "space_group": "P4/mmm", "property": "orbital make-up of the electronic states", "method": {"name": "r²SCAN, with Löwdin's projections of the states", "program": "our DFT code", "known_error": "In our tests on 61 crystals, our DFT code and VASP agreed within 0.05 eV on a centre and 1 point on a share nine times in ten, but another choice of orbitals often changes a share by 10 to 60% of itself, and typically moves a centre by 0.1 eV, or by 0.3 for an early metal's d and 0.7 for a metal's p."}, "notes": ["Our DFT code projects the states on free atoms' orbitals, made orthogonal by Löwdin's method, and our own script averages over energy, so counts and shares are approximate.", "A shell's centre is the mean energy of the middle 80% of its filled states, over all its element's atoms, and its marks are the means around their 10% and 90% points. Its count includes its share of the bonds, so a formally empty shell has one too.", "Energies are from the Fermi level, and states are counted down to −12 eV, or −17 for Sn 5s and Sn 5p. A shell may have gaps between its marks, so its centre is a mean and needn't be a level. Weight in a distant band can pull a mark far out, and the centre too.", "Densities of states are of both spins, and are converged to about 5%, except beside narrow peaks and in dips. Those at the Fermi level are averaged over about 0.1 eV, so beside a steep edge they take in its tail.", "The rest of the states lies in shells that aren't named, such as most elements' outer s, or in no orbital, as between the atoms. Most metals' empty p shells aren't projected on, so their neighbours' counts and shares take in part of that weight.", "These states are calculated without spin–orbit coupling, which would split Sn 5p."], "structure": {"cell": {"a": 4.529, "c": 6.402}, "sites": [["Rh", "1a", 0, 0, 0], ["Pd", "1d", 0.5, 0.5, 0.5], ["Sn", "4i", 0, 0.5, 0.2458]], "relaxed_in": "r²SCAN", "starting_structure": "a calculated one from the Alexandria database"}, "values": {"filled_shells": {"Rh 4d": {"electrons_per_atom": 8.5, "centre_eV": -2.74, "lower_mark_eV": -4.8, "upper_mark_eV": -1.3}, "Pd 4d": {"electrons_per_atom": 9.3, "centre_eV": -3.88, "lower_mark_eV": -5.5, "upper_mark_eV": -2.5}, "Sn 5s": {"electrons_per_atom": 1.4, "centre_eV": -7.64, "lower_mark_eV": -10.1, "upper_mark_eV": -2.2}, "Sn 5p": {"electrons_per_atom": 2.5, "centre_eV": -3.65, "lower_mark_eV": -8.0, "upper_mark_eV": -0.8}}, "states_at_the_fermi_level_per_eV_per_atom": 0.36, "mean_states_per_eV_per_atom_in_ranges_from_the_fermi_level": {"−1.5 to 0 eV": 0.47, "−0.3 to 0 eV": 0.37, "0 to 0.3 eV": 0.36, "0 to 1.5 eV": 0.43}, "shares_at_the_fermi_level_percent": {"Sn 5p": 49, "Rh 4d": 19, "Sn 5s": 18, "Pd 4d": 9, "the rest": 5}, "states_at_the_fermi_level_per_eV_per_atom_of_its_element": {"Rh 4d": 0.41, "Pd 4d": 0.19, "Sn 5s": 0.099, "Sn 5p": 0.27}}, "ground_state": {"method": "r²SCAN", "program": "our DFT code", "energy_above_hull_meV_per_atom": 0, "magnetic_order": "none"}, "notes_on_the_results": {"notes": ["Within 1.5 eV of the Fermi level the density of states, per eV and atom and averaged over about 0.1 eV, is highest (0.73) at the lower end of that range. Within 1.5 eV of the Fermi level it is lowest (0.31) at +0.40 eV."]}, "run_times": {"this_property": ["Our DFT code, r²SCAN single point with density of states (6 atoms, 384 k-points, 2,250-point k-mesh for the density of states): 41 s on 4 vCPUs (AMD EPYC)."]}}